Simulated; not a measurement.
{"title": "Selective deposition: a molecule's loss from a full layer of BuPO₃H₂ [butylphosphonic acid] on amorphous WO₃ with 4.1 OH per nm² (a model of tungsten's native oxide), by heat", "notation": "A star marks what is bound to the surface. Where an atom or a bond is called the face's, it may be the layer's.", "scope": "Only a few sorts of loss were searched, and “the by-product” is whatever leaves the layer. The molecule's going back as it came isn't among them. A step that takes a proton of the face's was tried only for a molecule with one nearby. No other isomer of what leaves was searched.", "series": [{"series": "Selective deposition: a molecule's loss from a layer of BuPO₃H₂ [butylphosphonic acid] on each surface, by heat", "what_changes": "the surface"}, {"series": "Selective deposition: a molecule's loss from a layer of each inhibitor on amorphous WO₃ with 4.1 OH per nm² (a model of tungsten's native oxide), by heat", "what_changes": "the inhibitor"}], "method": {"slab": "The slab is a free film of fixed area, which a learned potential quenched from the melt, gave three split water molecules on top, and annealed. r²SCAN+rVV10 then relaxed it, and found no lower form in three anneals of 2 ps from 700 K. Its lower part is held, and its back is bare. It carries a layer of PC₄H₁₀O₃ from BuPO₃H₂, held by O–W bonds, in place of some of the face's OH (BuPO₃H₂ + OH* → PC₄H₁₀O₃* + H₂O), with 2 in the cell, or 1.4 per nm². Learned potentials proposed that packing, and it's full by our own criterion. For each sort of loss up to three molecules were tried, from the half that the potential finds better held (or the nearest pairs, for a disulfide), and the easiest is given. A weaker one may go sooner, and the last ones later. For this record DFT relaxed all but the 41 held atoms of the slab's 137 (W₂₄P₂C₈H₂₄O₇₉), in a periodic cell of 13.00 by 13.00 Å at 120° (1.46 nm²) that is 30 Å high.", "dft": "Plane-wave PAW DFT, with a cutoff of 540 eV (around which the plane waves fade out), the Γ point alone, Gaussian smearing of 0.01 eV and a dipole correction. Each gas is one molecule in a box, at the same cutoff. Structures were converged on r²SCAN+rVV10's own forces, to 0.03 eV/Å unless a doubt says otherwise, by our optimiser, in which a learned potential only chooses the next point. Each energy is then a single point with a search for lower electronic states, magnetic ones included. The values in HSE06-D3(BJ), optB88-vdW, rev-vdW-DF2 and ωB97M-V are such single points on r²SCAN+rVV10's structures, and not those methods' own minima or saddles.", "search_for_reactions": "The sorts of reaction were chosen by rule, from the molecule's groups and the face's sites. Each was searched with the potential PET-MAD (PET-MAD-S 1.6, learned from r²SCAN without spin), with D3(BJ) added, from many conformers at a few sites of each kind, by climbing from half-made bonds and by driving them. DFT followed the likeliest paths of the likeliest sorts, going by their tops and by how firmly their products are held. A product is its own path's, and a lower one may lie at another site. A saddle has a negative curvature in DFT, and was followed down on both sides. No barrier was searched for between the layer and a path's own start. A lower path, or another reaction altogether, may exist.", "warnings": "The optimiser's points go through the program's interface for dynamics, which can warn of a trajectory's energy whenever the search jumps to an unrelated structure. A real change of electronic state at a given structure shows against its single point, and is then listed as a doubt.", "states": "All of these are r²SCAN+rVV10's, unless a key names another method. An atom's number is its place in the cell, and a bonded neighbour is any atom within about 1.3 times the sum of the covalent radii, which at a saddle can be a mere contact. Energies count from the surface before the step, with any arriving gas far away. An imaginary wavenumber is from DFT's curvature along a direction that the optimiser's model gave, so its size is a lower limit. A slab's gap and edges are those of the whole thin slab at its k-points, surface states and underside included, so they aren't the material's own. Where a molecule has no bound empty level, its LUMO is a state of its box. The dipole is the whole cell's, and is positive where its positive end is on top. Lists of vibrations hold the other atoms still, and so can give a smaller imaginary one. Positions are those of the molecule and the atoms that hold it, with the vacuum along +z."}, "known_errors": ["This method's transition states missed our check against measurements: r²SCAN+rVV10 put 18 of 19, mostly of small molecules on silicon and metals, lower against the gas than experiments do, and was off by 0.38 eV on average (76% of their mean size, or 3.7 decades in a rate at 250 °C), and rev-vdW-DF2 by 0.30 eV (59%). A second check judged r²SCAN+rVV10's mean errors by pass marks that we fixed beforehand. Its measurements are mostly of small molecules, and its desorptions mostly of weakly bound ones, near 200 K. The 55 free-energy barriers to desorption from metals were 22% off, mostly too high, which passes, but is no better than guessing one value for all (rev-vdW-DF2 was 30% off, mostly too low, and misses). Without Au and Ag r²SCAN+rVV10's error is 32%, which would miss. The 31 on bare oxides and graphite were 18% off, which passes (rev-vdW-DF2 was 29% off, and misses). The 20 prefactors of desorption were 1.5 decades off, mostly too high, which only just passes, but is no better than guessing one value for all. The 16 free-energy barriers to a first reaction on metals were 26% off, mostly too low, which misses (rev-vdW-DF2 was 26% off, mostly too low, and misses). The 14 free-energy barriers to a layer's decomposition on metals were 51% off, mostly too high, which misses, and is no better than guessing one value for all (rev-vdW-DF2 was 50% off, and misses). The worst was four times too high, in a perfect layer that left its fragments no free site, and 3 more layers gave no value. The 10 chances that a precursor reacts at a collision were 4.2 decades off, too high in 8, which misses, and is no better than guessing one value for all (rev-vdW-DF2 was 4.0 decades off, too high in 8, and misses). About half of those references are our estimates from the dose that saturates a face, whereas the calculation is for its best site. The 12 chances that H₂ or CH₄ reacts at a collision with a metal were 1.6 decades off, too high in 12, which passes (rev-vdW-DF2 was 1.0 decades off, too high in 10, and passes). The 43 full layers' densities were 27% off, which misses. On metals the outcome was right for 42 of 43 molecules that react on heating, and 18 of 27 that leave whole, which misses. Another 5 of its slowest cases hadn't ended. No rate was checked for a precursor of Mo, Ru or Hf, on a native oxide, or for any precursor on a layer.", "Outside the rates, energies are electronic ones, extrapolated to no smearing, with no zero-point, thermal or entropy terms and no spin–orbit coupling. They hold for this slab and coverage, and the slab's size wasn't varied for this case.", "The layer is one small, perfect patch, and its neighbours' rearranging adds noise to every energy. A molecule beside a gap, a step or an earlier loss may go much sooner. One that has made further bonds to the face or to its neighbours, which this layer leaves out, may go much later.", "These are calculated steps on ideal slabs, and no forecast of whether or where a film grows, even where the methods agree. A rule that we built on such steps called 22 of 50 published cases of selective deposition rightly (44%), where always saying “no selectivity” gets 25."], "doubts": ["This is one patch of 1.5 nm² of one glass, whose sites differ from each other and from other patches'. All of its W is W(VI), where a real native oxide has lower oxides and the metal beneath it, which can take or give electrons.", "Some of these results are doubtful; see the notes after them."], "reactions": [{"sort": "leaving with a proton of the face's", "equation": "C₄H₁₀O₃P* + H* → BuPO₃H₂", "reacting_bonds": {"where_the_path's_search_began": "with the proton of an OH bonded to two W, for the first molecule that was tried", "bonds_to_form": ["H100–O108"], "bonds_to_break": ["O99–H100"], "bonds_free_to_break_or_stay": ["O107–W72"]}, "outcome": "One saddle was found on the path.", "reference": "Its energies count from another form of the surface, 0.02 eV below the prepared one in r²SCAN+rVV10.", "values": [{"quantity": "energy of the highest saddle, from the surface before it", "eV": {"r²SCAN+rVV10": 0.16, "HSE06-D3(BJ)": 0.2, "optB88-vdW": 0.16, "rev-vdW-DF2": 0.15, "ωB97M-V": 0.22}, "agreement": "The slab's 5 methods with dispersion agree on the sign, and span 0.07 eV, or 44% of r²SCAN+rVV10's value."}, {"quantity": "reaction energy with all the products on the surface, from the surface before it", "eV": {"r²SCAN+rVV10": 0.15, "HSE06-D3(BJ)": 0.17, "optB88-vdW": 0.14, "rev-vdW-DF2": 0.14, "ωB97M-V": 0.18}, "agreement": "The slab's 5 methods with dispersion agree on the sign, and span 0.04 eV, or 27% of r²SCAN+rVV10's value."}, {"quantity": "reaction energy with the by-product in the gas, from the surface before it", "eV": {"r²SCAN+rVV10": 2.6, "HSE06-D3(BJ)": 2.63, "optB88-vdW": 2.67, "rev-vdW-DF2": 2.37, "ωB97M-V": 2.66}, "agreement": "The slab's 5 methods with dispersion agree on the sign, and span 0.30 eV, or 12% of r²SCAN+rVV10's value."}, {"quantity": "desorption energy of the by-product, which includes the surface's relaxation afterwards, with no barrier searched for", "eV": {"r²SCAN+rVV10": 2.45, "HSE06-D3(BJ)": 2.46, "optB88-vdW": 2.53, "rev-vdW-DF2": 2.24, "ωB97M-V": 2.48}, "agreement": "The slab's 5 methods with dispersion agree on the sign, and span 0.29 eV, or 12% of r²SCAN+rVV10's value."}], "notes": ["HSE06-D3(BJ)'s values are less sure, since the program warned of the surface before the step, the saddle, the path's end and the surface after the step (dispersion reference change)."], "states": [{"state": "the path's start", "is": "a minimum", "energy_eV": 0.0, "lengths_Å": {"H100–O108": 1.63, "O99–H100": 1.0, "O107–W72": 1.95}}, {"state": "the saddle", "is": "a saddle", "energy_eV": 0.16, "lengths_Å": {"H100–O108": 1.14, "O99–H100": 1.27, "O107–W72": 1.97}, "angles_deg": {"O99–H100–O108": 175}, "imaginary_wavenumber_per_cm": 282, "bonded_neighbours_Å": {"W72": "O38 1.77, O8 1.81, O89 1.89, O107 1.97, O7 1.99, O78 2.06", "O99": "W25 1.97, W56 2.06", "H100": "O108 1.14", "O107": "P106 1.56, W72 1.97", "O108": "H100 1.14, P106 1.52"}, "bader_charges_e": {"W72": 3.18, "O99": -1.2, "H100": 0.67, "O107": -1.43, "O108": -1.48}, "gap_eV": {"r²SCAN+rVV10": 2.72, "HSE06-D3(BJ)": 3.74}, "dipole_e_Å": 0.79}, {"state": "the path's end", "is": "a minimum", "energy_eV": 0.15, "lengths_Å": {"H100–O108": 1.05, "O99–H100": 1.47, "O107–W72": 1.98}, "bonded_neighbours_Å": {"W72": "O38 1.78, O8 1.81, O89 1.88, O7 1.98, O107 1.98, O78 2.05", "O99": "W25 1.94, W56 2.05", "H100": "O108 1.05", "O107": "P106 1.55, W72 1.98", "O108": "H100 1.05, P106 1.54"}, "bader_charges_e": {"W72": 3.18, "O99": -1.18, "H100": 0.68, "O107": -1.44, "O108": -1.47}, "gap_eV": {"r²SCAN+rVV10": 2.66, "HSE06-D3(BJ)": 3.68}, "dipole_e_Å": 0.82}, {"state": "the surface after the step", "is": "a minimum", "bonded_neighbours_Å": {"W72": "O38 1.79, O8 1.82, O89 1.87, O7 1.89, O78 2.05, O126 2.13", "O99": "W25 1.96, W56 1.96"}, "bader_charges_e": {"W72": 3.17, "O99": -1.13}, "gap_eV": {"r²SCAN+rVV10": 2.62, "HSE06-D3(BJ)": 3.61}, "band_edges_from_the_vacuum_eV": {"r²SCAN+rVV10": {"highest_filled": -7.76, "lowest_empty": -5.14}, "HSE06-D3(BJ)": {"highest_filled": -8.54, "lowest_empty": -4.93}}, "dipole_e_Å": 0.58, "other_bonds_since_the_reactants": "W72–O126 formed"}, {"state": "the leaving gas", "is": "a molecule of PC₄H₁₁O₃", "lengths_Å": {"H100–O108": 0.96}, "bonded_neighbours_Å": {"H100": "O108 0.96", "O107": "P106 1.47", "O108": "H100 0.96, P106 1.60"}, "bader_charges_e": {"H100": 0.61, "O107": -1.54, "O108": -1.39}, "homo_lumo_gap_eV": {"r²SCAN+rVV10": 6.81, "HSE06-D3(BJ)": 7.37}}], "vibrations_at_its_top": {"method": "r²SCAN+rVV10, harmonic, with imaginary wavenumbers written as negative", "moving_atoms": "C4H12O5P", "zero_point_energy_less_the_reactants_eV": -0.1, "wavenumbers_per_cm": [3570, 3201, 3100, 3092, 3082, 3061, 3028, 3026, 3018, 3015, 2993, 1505, 1493, 1488, 1477, 1427, 1402, 1381, 1377, 1342, 1331, 1311, 1256, 1234, 1214, 1203, 1120, 1109, 1079, 1065, 1060, 1016, 988, 929, 900, 898, 871, 794, 769, 728, 702, 676, 570, 526, 511, 477, 441, 400, 382, 335, 311, 283, 272, 267, 261, 212, 198, 187, 159, 139, 112, 97, 87, 58, 50, -195]}, "positions_Å": {"the saddle": "O7 12.20 4.11 14.62; O8 9.69 5.43 14.56; W25 15.97 5.26 15.07; O38 8.69 2.84 14.55; W56 13.79 3.16 14.47; W72 10.25 3.70 14.61; O78 11.01 1.80 14.75; O89 10.55 3.70 12.75; O99 14.24 4.68 15.80; H100 13.28 5.12 16.51; C102 7.57 7.81 19.08; C103 8.41 6.61 19.45; C104 9.52 6.31 18.43; C105 10.35 5.10 18.89; P106 11.40 4.40 17.66; O107 10.46 3.79 16.56; O108 12.37 5.44 17.13; O109 12.20 3.21 18.29; H110 8.17 8.72 19.04; H111 7.11 7.68 18.09; H112 6.76 7.97 19.80; H113 7.78 5.72 19.53; H114 8.87 6.76 20.43; H115 9.06 6.10 17.46; H116 10.17 7.18 18.30; H117 10.98 5.35 19.75; H118 9.68 4.29 19.19; H119 11.91 2.31 18.01", "the surface after the step": "O7 11.92 3.93 15.17; O8 9.53 5.33 14.63; W25 15.91 5.28 15.02; O38 8.67 2.73 14.14; W56 13.66 3.26 14.74; W72 10.14 3.62 14.63; O78 10.83 1.72 14.97; O89 10.71 3.73 12.85; O99 14.00 5.08 15.37; O126 9.35 3.37 16.60"}}, {"sort": "loss of its tail with a proton of the face's", "equation": "C₄H₁₀O₃P* + H* → C₄H₁₀ + HO₃P*", "reacting_bonds": {"where_the_path's_search_began": "with the proton of an OH bonded to one W, for the first molecule that was tried", "bonds_to_form": ["H96–C105"], "bonds_to_break": ["P106–C105", "O4–H96"], "pairs_that_the_search_drew_together": ["P106–O4"]}, "outcome": "One saddle was found on the path.", "doubts": ["Some of these results are doubtful; see the notes after them."], "values": [{"quantity": "energy of the highest saddle, from the surface before it", "eV": {"r²SCAN+rVV10": 2.71, "HSE06-D3(BJ)": 2.75, "optB88-vdW": 2.65, "rev-vdW-DF2": 2.6, "ωB97M-V": 2.77}, "agreement": "The slab's 5 methods with dispersion agree on the sign, and span 0.17 eV, or 6% of r²SCAN+rVV10's value."}, {"quantity": "reaction energy with all the products on the surface, from the surface before it", "eV": {"r²SCAN+rVV10": 0.73, "HSE06-D3(BJ)": 0.73, "optB88-vdW": 0.75, "rev-vdW-DF2": 0.77, "ωB97M-V": 0.75}, "agreement": "The slab's 5 methods with dispersion agree on the sign, and span 0.04 eV, or 5% of r²SCAN+rVV10's value."}, {"quantity": "reaction energy with the by-product in the gas, from the surface before it", "eV": {"r²SCAN+rVV10": 1.13, "HSE06-D3(BJ)": 1.18, "optB88-vdW": 1.28, "rev-vdW-DF2": 1.12, "ωB97M-V": 1.19}, "agreement": "The slab's 5 methods with dispersion agree on the sign, and span 0.16 eV, or 14% of r²SCAN+rVV10's value."}, {"quantity": "desorption energy of the by-product, which includes the surface's relaxation afterwards, with no barrier searched for", "eV": {"r²SCAN+rVV10": 0.39, "HSE06-D3(BJ)": 0.45, "optB88-vdW": 0.53, "rev-vdW-DF2": 0.35, "ωB97M-V": 0.43}, "agreement": "The slab's 5 methods with dispersion agree on the sign, and span 0.18 eV, or 46% of r²SCAN+rVV10's value."}], "notes": ["HSE06-D3(BJ)'s values are less sure, since the program warned of the surface before the step, the saddle, the path's end and the surface after the step (dispersion reference change)."], "states": [{"state": "the saddle", "is": "a saddle", "energy_eV": 2.71, "lengths_Å": {"H96–C105": 1.18, "P106–C105": 1.94, "O4–H96": 1.87, "P106–O4": 3.94}, "angles_deg": {"P106–C105–H96": 89, "O4–H96–C105": 143}, "imaginary_wavenumber_per_cm": 398, "bonded_neighbours_Å": {"O4": "W5 1.74", "H96": "C105 1.18", "C105": "H117 1.11, H118 1.15, H96 1.18, C104 1.53, P106 1.94", "P106": "O108 1.47, O107 1.53, O109 1.55, C105 1.94"}, "bader_charges_e": {"O4": -0.95, "H96": 0.35, "C105": -0.73, "P106": 3.62}, "gap_eV": {"r²SCAN+rVV10": 2.71, "HSE06-D3(BJ)": 3.71}, "dipole_e_Å": 0.85}, {"state": "the path's end", "is": "a minimum", "energy_eV": 0.73, "lengths_Å": {"H96–C105": 1.09, "P106–C105": 3.78, "O4–H96": 2.66, "P106–O4": 5.43}, "bonded_neighbours_Å": {"O4": "W5 1.73", "H96": "C105 1.09", "C105": "H96 1.09, H117 1.09, H118 1.09, C104 1.52", "P106": "O108 1.46, O109 1.55, O107 1.57, O55 1.65"}, "bader_charges_e": {"O4": -0.91, "H96": -0.01, "C105": 0.04, "P106": 3.85}, "gap_eV": {"r²SCAN+rVV10": 2.39, "HSE06-D3(BJ)": 3.29}, "dipole_e_Å": 0.4, "other_bonds_since_the_reactants": "O55–P106 formed"}, {"state": "the surface after the step", "is": "a minimum", "lengths_Å": {"P106–O4": 5.42}, "bonded_neighbours_Å": {"O4": "W5 1.73", "P106": "O108 1.46, O109 1.55, O107 1.57, O55 1.65"}, "bader_charges_e": {"O4": -0.91, "P106": 3.85}, "gap_eV": {"r²SCAN+rVV10": 2.66, "HSE06-D3(BJ)": 3.65}, "band_edges_from_the_vacuum_eV": {"r²SCAN+rVV10": {"highest_filled": -8.0, "lowest_empty": -5.34}, "HSE06-D3(BJ)": {"highest_filled": -8.79, "lowest_empty": -5.14}}, "dipole_e_Å": 0.41, "other_bonds_since_the_reactants": "O55–P106 formed"}], "notes_on_the_results": {"doubts": ["By the path's end, O55–P106 formed too. The energies include that.", "Another proposed path, which might be lower, came to nothing in DFT. The path has a hump, at which no saddle was found."]}}], "rates": {"about": "Rates are by transition-state theory, from each named method's energies on r²SCAN+rVV10's structures, with a value for each temperature. The spread is the range of the methods' logarithms. rev-vdW-DF2 and optB88-vdW are close kin, so their agreement shows little. Gases are ideal, with their translation, rigid rotation, symmetry number and spin. Calculated vibrations are r²SCAN+rVV10's harmonic ones, of the whole molecule and of the surface's light atoms that it engages. A small imaginary one counts as real, and any under 50 cm⁻¹ is raised to that. Estimated vibrations come from a rule of ours, which turns a gas's rigid motions into soft vibrations and is fitted to calculated ones, so their prefactors are only typical ones. On 919 calculated states, most of them outside that fit, it misses the free energy's thermal part by 12% on average (about 13-fold in a rate at 280 °C), and by far more with bulky ligands, so it's shifted to match a like calculated state where there is one. Every site is taken to cover 0.2 nm², to match the calculated one, to ignore its neighbours and to trap each molecule that strikes it while it's empty. Desorption follows from that by detailed balance. “At once” marks a constant over kT/h, about 10¹³ s⁻¹, where this theory fails and no spread is given. A reaction's rate is how fast an unreacted site is converted for good, if that were its only reaction. A layer's group that leaves as a molecule counts as lost only once it's in the gas. Tunnelling, other conformers and a weakly bound molecule's free gliding are left out, so the spread isn't the whole error. These are single steps on an ideal face, and not rates of growth.", "celsius": [150, 250, 350, 450], "reactions": [{"equation": "C₄H₁₀O₃P* + H* → BuPO₃H₂", "vibrations": "calculated", "over_its_transition_state": {"log10_prefactor_per_second_at_250_C": 12.9, "arrhenius_activation_energy_eV_at_250_C": {"r²SCAN+rVV10": 0.08, "rev-vdW-DF2": 0.07, "optB88-vdW": 0.08, "HSE06-D3(BJ)": 0.12, "ωB97M-V": 0.14}, "log10_rate_constant_per_second": {"r²SCAN+rVV10": [12.0, 12.2, 12.3, 12.4], "rev-vdW-DF2": [12.1, 12.2, 12.3, 12.4], "optB88-vdW": [11.9, 12.1, 12.3, 12.4], "HSE06-D3(BJ)": [11.6, 11.8, 12.0, 12.1], "ωB97M-V": [11.3, 11.6, 11.8, 12.0], "spread": [0.8, 0.6, 0.5, 0.4]}}, "log10_reverse_rate_constant_per_second": {"r²SCAN+rVV10": ["at once", "at once", "at once", 13.2], "rev-vdW-DF2": ["at once", "at once", "at once", 13.1], "optB88-vdW": ["at once", "at once", 13.1, 13.1], "HSE06-D3(BJ)": ["at once", "at once", 13.1, 13.1], "ωB97M-V": [12.9, 12.9, 12.9, 13.0], "spread": [null, null, null, 0.2]}, "desorption_of_its_by_product": {"log10_prefactor_per_second_at_250_C": 21.1, "arrhenius_activation_energy_eV_at_250_C": {"r²SCAN+rVV10": 2.41, "rev-vdW-DF2": 2.2, "optB88-vdW": 2.49, "HSE06-D3(BJ)": 2.42, "ωB97M-V": 2.44}, "log10_rate_constant_per_second": {"r²SCAN+rVV10": [-7.6, -2.1, 1.6, 4.3], "rev-vdW-DF2": [-5.1, 0.0, 3.3, 5.8], "optB88-vdW": [-8.5, -2.8, 1.0, 3.7], "HSE06-D3(BJ)": [-7.7, -2.2, 1.6, 4.2], "ωB97M-V": [-8.0, -2.4, 1.4, 4.1], "spread": [3.4, 2.8, 2.3, 2.1]}}, "log10_rate_per_site_per_second_if_it_were_the_only_reaction": {"r²SCAN+rVV10": [-8.9, -3.2, 0.7, 3.4], "rev-vdW-DF2": [-6.3, -1.0, 2.5, 5.0], "optB88-vdW": [-9.7, -3.9, 0.1, 2.9], "HSE06-D3(BJ)": [-9.3, -3.5, 0.4, 3.2], "ωB97M-V": [-9.7, -3.8, 0.2, 3.0], "spread": [3.4, 2.9, 2.4, 2.1]}}, {"equation": "C₄H₁₀O₃P* + H* → C₄H₁₀ + HO₃P*", "vibrations": "estimated", "over_its_transition_state": {"log10_prefactor_per_second_at_250_C": 12.9, "log10_rate_constant_per_second": {"r²SCAN+rVV10": [-19.7, -13.4, -9.2, -6.1], "rev-vdW-DF2": [-18.4, -12.4, -8.4, -5.4], "optB88-vdW": [-19.0, -12.9, -8.7, -5.7], "HSE06-D3(BJ)": [-20.2, -13.8, -9.5, -6.4], "ωB97M-V": [-20.5, -14.1, -9.7, -6.6], "spread": [2.1, 1.7, 1.3, 1.2]}}, "log10_rate_per_site_per_second_if_it_were_the_only_reaction": {"r²SCAN+rVV10": [-19.7, -13.4, -9.2, -6.1], "rev-vdW-DF2": [-18.4, -12.4, -8.4, -5.4], "optB88-vdW": [-19.0, -12.9, -8.7, -5.7], "HSE06-D3(BJ)": [-20.2, -13.8, -9.5, -6.4], "ωB97M-V": [-20.5, -14.1, -9.7, -6.6], "spread": [2.1, 1.7, 1.3, 1.2]}}]}, "notes_on_the_results": {"doubts": ["D3's coefficients for W switch near these structures, by a step of about 0.13 eV for each such atom, so HSE06-D3(BJ)'s values are less sure."]}, "run_times": ["r²SCAN+rVV10 relaxation, with the learned potential PET-MAD choosing the steps, 4 runs (118 to 137 atoms): 66 to 359 s each on 16 vCPUs (AMD EPYC, Intel Xeon).", "r²SCAN+rVV10 single point, with a search for lower electronic states, 12 runs (118 to 137 atoms): 105 to 1,188 s each on 16 vCPUs (AMD EPYC, Intel Xeon).", "search for the step's paths with the learned potential PET-MAD and D3(BJ), 2 runs (137 atoms): 2,905 to 5,864 s each on 32 vCPUs (AMD EPYC).", "r²SCAN+rVV10 search for saddles and their ends in the DFT code, with the learned potential PET-MAD choosing the steps, 2 runs (137 atoms): 2,851 to 52,161 s each on 16 vCPUs (Intel Xeon).", "r²SCAN+rVV10 relaxation of a molecule in the DFT code, with the learned potential PET-MAD choosing the steps, 2 runs (14 to 19 atoms): 50 to 115 s each on 8 vCPUs (Intel Xeon).", "r²SCAN+rVV10 single point of a molecule in the DFT code, with a search for lower electronic states, 2 runs (14 to 19 atoms): 51 to 108 s each on 8 vCPUs (Intel Xeon).", "rev-vdW-DF2 single point of a molecule in the DFT code, with a search for lower electronic states, 2 runs (14 to 19 atoms): 37 to 155 s each on 8 vCPUs (Intel Xeon).", "optB88-vdW single point of a molecule in the DFT code, with a search for lower electronic states, 2 runs (14 to 19 atoms): 34 to 157 s each on 8 vCPUs (Intel Xeon).", "HSE06-D3(BJ) single point of a molecule in the DFT code, with a search for lower electronic states (19 atoms): 87 s on 16 vCPUs (Intel Xeon).", "ωB97M-V single point of a molecule in the DFT code, with a search for lower electronic states (19 atoms): 78 s on 16 vCPUs (AMD EPYC).", "rev-vdW-DF2 single point, with a search for lower electronic states, 2 runs (137 atoms): 62 to 116 s each on 16 vCPUs (AMD EPYC).", "optB88-vdW single point, with a search for lower electronic states, 2 runs (137 atoms): 49 to 149 s each on 16 vCPUs (AMD EPYC, Intel Xeon).", "HSE06-D3(BJ) single point, with a search for lower electronic states, 2 runs (137 atoms): 408 to 493 s each on 16 vCPUs (AMD EPYC, Intel Xeon).", "ωB97M-V single point, with a search for lower electronic states, 2 runs (137 atoms): 1,685 to 2,836 s each on 16 vCPUs (AMD EPYC).", "rev-vdW-DF2 single points on 3 structures in the DFT code, with a search for lower electronic states, 2 runs (137 atoms): 228 to 258 s each on 16 vCPUs (AMD EPYC, Intel Xeon).", "optB88-vdW single points on 3 structures in the DFT code, with a search for lower electronic states, 2 runs (137 atoms): 178 to 228 s each on 16 vCPUs (AMD EPYC, Intel Xeon).", "HSE06-D3(BJ) single points on 3 structures in the DFT code, with a search for lower electronic states, 2 runs (137 atoms): 2,785 to 3,789 s each on 16 vCPUs (Intel Xeon).", "ωB97M-V single points on 3 structures in the DFT code, with a search for lower electronic states, 2 runs (137 atoms): 5,640 to 16,770 s each on 16 vCPUs (AMD EPYC, Intel Xeon).", "HSE06-D3(BJ) single point of a molecule in the DFT code, with a search for lower electronic states (14 atoms): 41 s on 8 vCPUs (Intel Xeon).", "ωB97M-V single point of a molecule in the DFT code, with a search for lower electronic states (14 atoms): 106 s on 8 vCPUs (Intel Xeon).", "r²SCAN+rVV10 force constants by finite differences in the DFT code, 11 runs (118 to 137 atoms): 348 to 4,135 s each on 16 vCPUs (AMD EPYC, Intel Xeon).", "r²SCAN+rVV10 force constants by finite differences in the DFT code (19 atoms): 3,200 s on 8 vCPUs (Intel Xeon)."]}